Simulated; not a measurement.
{"formula": "Ba3SrO4", "space_group": "Cmmm", "property": "Seebeck coefficient against doping and temperature", "of": {"carriers": "holes"}, "method": {"name": "Boltzmann equation at a constant relaxation time, on r²SCAN's bands with spin–orbit coupling", "program": "The DFT code and BoltzTraP2 26.3.1"}, "notes": ["BoltzTraP2 interpolated the bands from 273 k-points that symmetry leaves distinct, and misses further points near the edges by about 1 meV.", "Each mass is that of one parabolic band with as many holes and the same conductivity or Seebeck coefficient.", "The values without an axis are for grains of all orientations side by side.", "While one sign of carrier conducts, the coefficient depends on how the relaxation time changes with energy, and not on its length. The second set of values has scattering in proportion to the density of states, which in doped crystals missed measurements by more, nearly always falling short, and sometimes had the wrong sign.", "Doping only moves the Fermi level in the static crystal's bands, which is crude at 10²¹ per cm³. Phonon drag and polarons are left out, and whether the crystal can be so doped or so heated isn't calculated.", "The remaining notes are on the crystal's structure and ground state.", "The gap in r²SCAN is typically 20 to 30% too narrow, by our tests."], "caution": "Some of these results are doubtful; see the notes after them.", "values": {"net_doping_per_cm3": [1e+18, 1e+19, 1e+20, 1e+21], "seebeck_coefficient_microvolt_per_K": {"300 K": [580, 385, 206, 85], "600 K": [712, 515, 322, 161], "900 K": [790, 592, 396, 217]}, "seebeck_coefficient_with_scattering_by_density_of_states_microvolt_per_K": {"300 K": [492, 297, 126, 36], "600 K": [611, 413, 224, 77], "900 K": [684, 486, 291, 121]}, "seebeck_coefficient_by_axis_microvolt_per_K": {"a": {"300 K": [581, 385, 206, 81], "600 K": [705, 507, 314, 149], "900 K": [775, 577, 381, 200]}, "b": {"300 K": [583, 388, 218, 138], "600 K": [813, 616, 426, 267], "900 K": [902, 704, 506, 311]}, "c": {"300 K": [580, 384, 205, 83], "600 K": [705, 507, 314, 150], "900 K": [776, 578, 382, 200]}}, "conductivity_over_relaxation_time_1e18_per_ohm_m_s": {"300 K": [0.024, 0.24, 2.3, 20], "600 K": [0.021, 0.21, 2.1, 20], "900 K": [0.019, 0.19, 1.9, 18]}, "conductivity_over_relaxation_time_by_axis_1e18_per_ohm_m_s": {"a": {"300 K": [0.034, 0.34, 3.2, 29], "600 K": [0.03, 0.3, 2.9, 26], "900 K": [0.025, 0.25, 2.5, 23]}, "b": {"300 K": [0.0034, 0.033, 0.32, 3.7], "600 K": [0.0043, 0.044, 0.45, 5.9], "900 K": [0.0067, 0.067, 0.68, 8.0]}, "c": {"300 K": [0.034, 0.34, 3.2, 29], "600 K": [0.029, 0.29, 2.9, 26], "900 K": [0.025, 0.25, 2.5, 23]}}, "fermi_level_below_the_valence_band_top_eV": {"300 K": [-0.1, -0.04, 0.03, 0.15], "600 K": [-0.28, -0.16, -0.03, 0.12], "900 K": [-0.49, -0.31, -0.12, 0.08]}, "conductivity_mass_in_electron_masses": {"300 K": [1.2, 1.2, 1.2, 1.4], "600 K": [1.3, 1.3, 1.4, 1.4], "900 K": [1.5, 1.5, 1.5, 1.6]}, "seebeck_mass_in_electron_masses": {"300 K": [2.0, 2.0, 2.2, 3.0], "600 K": [2.7, 2.7, 2.8, 3.4], "900 K": [3.3, 3.3, 3.4, 3.7]}, "highest_power_factor_over_relaxation_time_1e10_W_per_m_K2_s": {"300 K": 15, "600 K": 51, "900 K": 85}, "doping_at_that_power_factor_per_cm3": {"300 K": 1e+21, "600 K": 1e+21, "900 K": 1e+21}, "seebeck_coefficient_at_that_power_factor_microvolt_per_K": {"300 K": 85, "600 K": 161, "900 K": 217}, "with_a_coefficient_of_at_least_100_microvolt_per_K": {"highest_power_factor_over_relaxation_time_1e10_W_per_m_K2_s": {"300 K": 14}, "doping_at_that_power_factor_per_cm3": {"300 K": 7e+20}, "seebeck_coefficient_at_that_power_factor_microvolt_per_K": {"300 K": 101}}, "gap_of_these_bands_eV": 2.35}, "structure": {"cell": {"a": 7.719, "b": 10.903, "c": 3.853}, "sites": [["Ba", "2a", 0, 0, 0], ["Ba", "4f", 0.25, 0.25, 0.5], ["Sr", "2b", 0.5, 0, 0], ["O", "4h", 0.2595, 0, 0.5], ["O", "4i", 0, 0.2559, 0]], "relaxed_in": "r²SCAN", "starting_structure": "a calculated one from the Alexandria database"}, "ground_state": {"method": "r²SCAN", "program": "dft", "energy_above_hull_meV_per_atom": 24, "magnetic_order": "none"}, "notes_on_the_results": {"notes": ["The bands have a gap of 2.35 eV, against a gap of 2.44 eV without spin–orbit coupling.", "Within 0.3 eV of their top, the valence bands have maxima at the zone-boundary point k = (0, 1, 0.5) (one valley), at the zone-boundary point k = (0, 1, 0.5) (one valley, 0.10 eV lower) and at Γ (one valley, 0.21 eV lower). Here k is in the reciprocal axes of the conventional cell. Valleys with a barrier of under 15 meV between them count as one.", "The highest power factor is sought among the dopings of 10¹⁷ to 10²¹ per cm³ that give the coefficient the carriers' own sign, and leave the Fermi level within 0.5 eV of the gap. At 300, 600 and 900 K it is still rising at one of those limits. At 300 K its coefficient is under 100 μV/K in size, so the carriers' own conduction of heat would leave a poor thermoelectric."], "on_the_method": {"known_error": "In our only tests with gaps over 1 eV in r²SCAN, on three oxides and TiCoSb, whose gaps reach 2.2 eV, it fell short of all 14 measured coefficients, typically by a third."}}, "run_times": {"this_property": ["r²SCAN+SOC single point with band energies, 3 runs (8 atoms, 54 k-points): from 10 s (bands at 48 k-points) to 23 s (bands at 198 k-points) on 16 vCPUs (AMD EPYC), summing to 43 s.", "BoltzTraP2, band interpolation and Boltzmann transport (8 atoms, 9 bands, 273 irreducible k-points): 5 s on 4 vCPUs (AMD EPYC).", "BoltzTraP2, band interpolation and search for valleys (8 atoms, 9 bands, 273 irreducible k-points): 3 s on 4 vCPUs (AMD EPYC).", "Together these used 12 vCPU-minutes."]}}